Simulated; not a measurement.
{"step": "HCl* → Cl* + H*", "covered_by": "Cl*, 8 in the cell, or 8.5 a nm²", "face": "NiAl(110)", "about": "Part of a network of reactions for the thermal atomic layer deposition of NiAl on itself. The slab was cut from the crystal at rev-vdW-DF2's lattice (a = 2.881 Å), and is 6.2 Å thick, with its lowest 50% of atoms held and Al and Ni outermost. In rev-vdW-DF2 it had the lowest surface energy of 8 endings of 5 low-index faces that aren't polar, each in its smallest cell, at chemical potentials midway between those of the film's equilibria with its two neighbouring solids. In rev-vdW-DF2's tests of this slab with Cl, CO and an adatom, a finer k-mesh than the energies' moved an energy of adsorption by up to 0.02 eV (1.2%), a wider cell (where the site was the same) by 0.01 eV (1.1%), and more held layers by 0.04 eV (2.9%), where the percentages are of those energies' mean size.", "method": "Plane-wave PAW DFT in our DFT code. rev-vdW-DF2 made the structures and vibrations, from starts that learned potentials proposed, and r²SCAN+rVV10, optB88-vdW and RPBE are single points on those structures. optB88-vdW is close kin to rev-vdW-DF2, so their agreement shows little. RPBE has no dispersion, so it binds large fragments too weakly, to the slab and to each other. A star marks what is adsorbed. Energies are electronic, with no zero-point energy unless they say so. PET-MAD ran with D3 dispersion. The slab is Al32Ni32, with its lowest 32 atoms held, in a cell of 0.94 nm² by 22.5 Å, with a dipole correction. Its k-mesh is 2×2 shifted for structures and 3×3 for energies, which are extrapolated from a Gaussian smearing of 0.2 eV. Each energy had a search for lower electronic states. rev-vdW-DF2's also tested for a magnet, and the other methods have spin only where it found one. In a bond or a structure the slab's atoms are marked (s) and the layer's (l), and z is from the slab's highest atom under the layer alone. Atoms count as bonded within 1.22 times the sum of their covalent radii plus 0.1 Å, and hollows of different stacking aren't told apart. Wavenumbers are with the slab held still, so by the reduced mass the stretch of a bond to one of its atoms is too low, by up to about half where that atom is much the lighter. The layer is held still too, so the stretch of a heavy atom's bond to one of its light atoms can be several times too low. The layer's copies are spectators, and whatever the equation names is added to them. Every structure has that same count, which stay whole on the slab but are arranged anew, and its energy is taken against the layer alone, as its own search arranged it, which needn't be the lowest way. What is added can squeeze the spectators into the rest of a small cell, which can cost more than on a wide face at this coverage. Only a metal atom that is added, bare or in a complex, may bond to spectators, and not if one of its ligands is their like. Any other bond to one counts as another species, and so as another step. Whether such a layer would form, or last at a process's temperature, isn't tested here. Each reactant and product is at its lowest found, in a cell of its own with the whole layer.", "the_layer_alone_in_rev-vdW-DF2": {"copies_by_their_bonds": {"Cl to 2 Al and 1 Ni": 8}}, "search": "The learned potential PET-MAD began 18 scans and 40 guesses with the bonds half made, tried tops in 96 further arrangements of the spectators, and refined the lowest. DFT tried 3 of its lowest paths, and a lower one may exist. Moves between sites, of the spectators too, are taken to be faster than the step.", "known_errors": ["Against 15 barriers of small molecules on Ru, Rh, Ir and NiAl, derived from measurements (three are those of functionals that match molecular beams, one of them RPBE), the mean absolute error was 0.41 eV (46% of the mean size) in rev-vdW-DF2, 0.50 (55%) in r²SCAN+rVV10, 0.35 (39%) in optB88-vdW and 0.16 (18%) in RPBE. On average rev-vdW-DF2 put the 7 from the gas 0.56 eV (77%) too low, the 5 splittings on the surface 0.29 eV (31%) too low and the 3 recombinations 0.28 eV (22%) too high. In rev-vdW-DF2, 29 differences between them of over 0.2 eV (0.87 on average) were 58% off, and 86% had the right sign. So rev-vdW-DF2 missed our pass mark (0.2 eV and 25%, with differences under 50% off and 85% right in sign). RPBE met it. Trends between faces are barely tested. No measured case had a halogen, a precursor or a large ligand, or was on Mo or a silicide.", "That check is of clean faces. Among spectators only two values were checked, water's binding among O on Ru and CO's barrier to burning among O on Rh (with 0.44 of a layer, against the measured 0.5), and the mean absolute error was 0.18 eV (20% of the mean size) in rev-vdW-DF2, 0.33 (37%) in r²SCAN+rVV10, 0.18 (21%) in optB88-vdW and 0.27 (30%) in RPBE. These are too few for a pass.", "A lower arrangement may exist. A fragment that is no step's reactant has seldom had such a start.", "Of 161 random states and tops on covered faces, a search twice as long from another seed found one lower by over 0.1 eV for 29 (18%), by 1.12 eV at most, and only a higher one for 25. It found one for 1 of the 2 that had none.", "In 14 random cases with no spin in the narrower cells, VASP's r²SCAN+rVV10 gave the saddles' heights over their two ends within 0.008 eV of this program's on average (1.0% of their mean size), and 0.04 eV at worst."], "outcome": "The top is a saddle that was converged on DFT's forces, with a negative curvature along its mode. DFT relaxations from its two sides gave the structures before and after it. Those could stop at 0.05 eV/Å, so either may be a shelf and no true minimum.", "top_above_the_reactants_eV": {"covered": {"rev-vdW-DF2": 1.05, "r²SCAN+rVV10": 1.03, "optB88-vdW": 1.11, "RPBE": 1.67, "range": "0.64 eV, 53% of their mean size (0.08 eV without RPBE)"}, "clean": {"rev-vdW-DF2": 0.15, "r²SCAN+rVV10": 0.13, "optB88-vdW": 0.19, "RPBE": 0.31}}, "top_above_the_free_molecule_eV": {"covered": {"rev-vdW-DF2": 0.91, "r²SCAN+rVV10": 0.88, "optB88-vdW": 0.92, "RPBE": 1.71, "range": "0.83 eV, 75% of their mean size (0.04 eV without RPBE)", "signs": "agree"}, "clean": {"rev-vdW-DF2": -0.08, "r²SCAN+rVV10": -0.1, "optB88-vdW": -0.08, "RPBE": 0.31}}, "top_above_the_products_eV": {"covered": {"rev-vdW-DF2": 0.84, "r²SCAN+rVV10": 0.88, "optB88-vdW": 0.92, "RPBE": 0.8, "range": "0.12 eV, 14% of their mean size (0.08 eV without RPBE)"}, "clean": {"rev-vdW-DF2": 1.27, "r²SCAN+rVV10": 1.53, "optB88-vdW": 1.26, "RPBE": 1.06}}, "reaction_energy_eV": {"covered": {"rev-vdW-DF2": 0.21, "r²SCAN+rVV10": 0.15, "optB88-vdW": 0.19, "RPBE": 0.87, "range": "0.72 eV, 203% of their mean size (0.06 eV without RPBE)", "signs": "agree"}, "clean": {"rev-vdW-DF2": -1.12, "r²SCAN+rVV10": -1.4, "optB88-vdW": -1.07, "RPBE": -0.75}}, "rise_of_the_top_from_the_clean_face_eV": {"rev-vdW-DF2": 0.99, "r²SCAN+rVV10": 0.98, "optB88-vdW": 1.0, "RPBE": 1.4, "range": "0.42 eV, 38% of their mean size (0.02 eV without RPBE)", "signs": "agree"}, "rates": {"about": "By transition-state theory, at kT/h over the highest in free energy of the top and the two sides, with no tunnelling, diffusion or count of equivalent paths. Where two fragments meet, a constant is per site, and is to be multiplied by both coverages. The adsorbate's atoms vibrate harmonically on a rigid slab, with imaginary modes and those under 50 cm⁻¹ raised to that, which understates the entropy of what is loosely bound. They leave out the layer's own vibrations and the entropy of its arrangements.", "°C": [200, 300, 400], "forward": {"rev-vdW-DF2_zero_point_change_to_the_top_eV": -0.07, "rev-vdW-DF2_prefactor_over_the_top_at_300_°C_per_s": "1.2e+11", "log10_rate_constant_per_s": {"rev-vdW-DF2": [0.6, 2.4, 3.7], "r²SCAN+rVV10": [0.9, 2.6, 3.9], "optB88-vdW": [0.1, 2.0, 3.3], "RPBE": [-6.0, -3.0, -0.9], "range": [6.9, 5.6, 4.8], "range_without_RPBE": [0.8, 0.6, 0.6]}}, "backward": {"rev-vdW-DF2_zero_point_change_to_the_top_eV": -0.09, "rev-vdW-DF2_prefactor_over_the_top_at_300_°C_per_s": "1.4e+13", "log10_rate_constant_per_s": {"rev-vdW-DF2": [5.1, 6.6, 7.6], "r²SCAN+rVV10": [4.7, 6.2, 7.3], "optB88-vdW": [4.3, 5.9, 7.0], "RPBE": [5.5, 6.9, 7.9], "range": [1.2, 1.0, 0.9], "range_without_RPBE": [0.8, 0.7, 0.6]}}, "from_the_gas": {"about": "Of an ideal gas that is trapped at every collision, and then either leaves or takes this step, on 15 sites a nm². It assumes a free way to where the path begins, which may be a ready hole in the layer, so the real chance may be orders of magnitude lower.", "collisions_per_site_and_s_at_10_Pa": [13000.0, 12000.0, 11000.0], "log10_chance_per_collision_if_the_way_in_is_free": {"rev-vdW-DF2": [-12.0, -10.3, -9.1], "r²SCAN+rVV10": [-11.7, -10.0, -8.8], "optB88-vdW": [-12.1, -10.4, -9.2], "RPBE": [-20.5, -17.4, -15.1], "range": [8.8, 7.4, 6.3], "range_without_RPBE": [0.4, 0.4, 0.4]}}}, "in_rev-vdW-DF2": {"apart": {"HCl*": "it lies clear of the slab", "Cl*": "Cl to 1 Al and 1 Ni", "H*": "H to 1 Al and 2 Ni"}, "along_the_path": {"before": {"eV_against_the_top_on_the_structures_mesh": -0.61, "parting_Cl1–H2_Å": 1.29, "bonded": "it lies clear of the slab"}, "top": {"eV_against_the_top_on_the_structures_mesh": 0.0, "parting_Cl1–H2_Å": 1.49, "bonded": "Cl to 1 Al"}, "after": {"eV_against_the_top_on_the_structures_mesh": -0.66, "parting_Cl1–H2_Å": 2.5, "bonded": "Cl to 1 Al; H to 2 Al and 1 Ni"}}, "at_the_top": {"bonds_to_the_slab_Å": {"Cl1–Al(s)": [2.47]}, "own_bonds_Å": {"Cl1–H2": 1.49}, "bader_charge_e": -0.3, "bader_charges_e": {"Cl1": -0.44, "H2": 0.14}, "work_function_eV": {"the_layer_alone": 5.05, "with_it": 5.32}, "wavenumbers_cm-1": "568i 128 140 239 535 1163", "to_the_nearest_spectators_Å": ["H2–Cl(l) 2.41", "Cl1–Cl(l) 3.17", "Cl1–Cl(l) 3.31"], "structure_Å": "Cl1 0.00 0.00 2.42; H2 0.02 -1.12 1.43; Al(s) -0.15 0.42 -0.01; Cl(l) 1.45 -3.02 1.80; Cl(l) -3.00 -0.72 1.67; Cl(l) 1.70 2.84 2.35"}}, "run_times": ["a search for a fragment's layers with the learned potential PET-MAD (80 atoms): 1,263 s on 16 vCPUs (AMD EPYC).", "anneals by molecular dynamics, and relaxations with a learned potential, and not DFT (72 atoms): 141 s on one shared H100.", "relaxations with a learned potential, and not DFT (72 atoms): 2 s on one shared H100.", "rev-vdW-DF2 relaxation of a slab in our DFT code, 4 runs (72 atoms): 36 to 76 s each on 16 vCPUs (AMD EPYC).", "rev-vdW-DF2 single point on a slab in our DFT code, with a search for lower electronic states, 3 runs (72 to 74 atoms): 30 to 298 s each on 16 vCPUs (AMD EPYC, Intel Xeon).", "a search for a fragment's poses with the learned potential PET-MAD (66 atoms): 131 s on 16 vCPUs (AMD EPYC).", "a search for a step's saddles with the learned potential PET-MAD, 2 runs (66 to 74 atoms): 791 to 2,125 s each on 16 vCPUs (AMD EPYC, Intel Xeon).", "a search for a fragment's poses among spectators with the learned potential PET-MAD (74 atoms): 234 s on 16 vCPUs (AMD EPYC).", "rev-vdW-DF2 search for a saddle and its ends in our DFT code, with the learned potential PET-MAD choosing the steps (74 atoms): 642 s on 16 vCPUs (AMD EPYC).", "r²SCAN+rVV10 single point on a slab in our DFT code, with a search for lower electronic states, 2 runs (72 to 74 atoms): 80 to 95 s each on 16 vCPUs (AMD EPYC).", "optB88-vdW single point on a slab in our DFT code, with a search for lower electronic states, 2 runs (72 to 74 atoms): 42 to 88 s each on 16 vCPUs (AMD EPYC, Intel Xeon).", "RPBE single point on a slab in our DFT code, with a search for lower electronic states, 2 runs (72 to 74 atoms): 24 to 33 s each on 16 vCPUs (AMD EPYC, Intel Xeon).", "rev-vdW-DF2 force constants of an adsorbate by finite differences in our DFT code (74 atoms): 271 s on 16 vCPUs (Intel Xeon)."]}